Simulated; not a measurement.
{"title": "GeH₄(g) → GeH₃* + H*, at two neighbouring atoms of a step's edge (bare Si and bare Si) on otherwise H-covered Si(001)-2×1 with unrebonded SB steps", "sort": "dissociative adsorption", "process": "epitaxy on Si from the vapour, or its doping, pretreatment or contamination", "equation": "GeH₄(g) → GeH₃* + H*", "surface": "H-covered Si(001)-2×1 with unrebonded SB steps: a strip of the top layer, three dimers long, that repeats every eight surface spacings. The steps cross its dimer rows, and each atom of their edges keeps a dangling bond. Each dangling bond bears H, except at the reacting site. The site is two neighbouring atoms of a step's edge (Si and Si), which are bare. What it costs to uncover a site isn't counted. In the equation, * marks a group on the surface.", "molecules": ["germane"], "series": [{"series": "dissociative adsorption, as the face changes (reaction: GeH₄(g) → GeH₃* + H*; crystal: Si; cover of the other sites: H)", "what_changes": "the face", "here": "(001)-2×1 with unrebonded SB steps, at two neighbouring atoms of a step's edge (bare Si and bare Si)"}, {"series": "dissociative adsorption, as the reaction changes (crystal: Si; face: (001)-2×1 with unrebonded SB steps; cover of the other sites: H; at two neighbouring atoms of a step's edge (bare Si and bare Si))", "what_changes": "the reaction", "here": "GeH₄(g) → GeH₃* + H*"}], "method": {"slab": "The slab has 7 atomic layers, and was built at the bulk's r²SCAN+rVV10 lattice constants. Its lowest two layers are held, as is the underside's ending of H. The top's reconstruction and cover were chosen, and weren't tested against others. For this record DFT relaxed all but the 128 held atoms of the slab's 302 (Si₂₀₄H₉₈), in a periodic cell of 15.37 by 30.75 Å at 90° (4.73 nm²) that is 25 Å high.", "dft": "Plane-wave PAW DFT in our DFT code, with a cutoff of 510 eV (around which the plane waves fade out), the single k-point (0.25, 0.25), Gaussian smearing of 0.02 eV and a dipole correction. Each gas is one molecule in a box, at the same cutoff. Structures were converged on r²SCAN+rVV10's own forces, to 0.03 eV/Å unless a doubt says otherwise, by our optimiser, in which a learned potential only chooses the next point. Each energy is then a single point with a search for lower electronic states, magnetic ones included. The values in HSE06-D3(BJ), rev-vdW-DF2 and RPBE are such single points on r²SCAN+rVV10's structures, and not those methods' own minima or saddles. RPBE has no dispersion term, so can put a state that dispersion binds, as it does a large adsorbed molecule, far too high.", "search": "Paths were searched with the potential PET-MAD (PET-MAD-S 1.6, learned from r²SCAN without spin), with D3(BJ) added. From 2 choices of reacting atoms it relaxed 97 poses with the bonds half made, tried to climb from 3 of them to saddles, and drove the bonds from 10 other starts, and found 10 paths, repeats included. DFT puts this surface lowest with parallel spins on its two bare atoms, but the potential knows no spin and searched on the closed shell's structure, so a radical's route could have been missed. 2 of the lowest paths were then tried in DFT. The record gives one that runs downhill from the gas if there is one, and otherwise the lowest, preferring those without side reactions. Each saddle has a negative curvature in DFT, and was followed down on both sides. A lower path, or another reaction altogether, may exist. Any barrier between the gas and the path's start wasn't searched for in DFT.", "zero_point_terms": "They are harmonic, from the vibrations of 14 atoms at and around the reacting bonds, with all the others held. Each is for r²SCAN+rVV10's own states, and needn't suit a method whose value is between others."}, "known_errors": ["This sort of step missed our check against measurements. Against 3 measured activation energies of hydrides' and HCl's sticking on Si(001) and Ge(001), with zero-point terms added and the lowest of our mechanisms for each, r²SCAN+rVV10 was off by 0.33 eV on average (98% of their mean size), and too low in each. On the same structures the error was 0.26 eV (77%) in HSE06-D3(BJ), 0.21 eV (62%) in rev-vdW-DF2, 0.19 eV (57%) in RPBE. An apparent activation energy of sticking is only a rough measure of the saddle's energy from the gas.", "In 94 random steps of this kind, a second search with two to four times the tries found a path more than 0.1 eV lower, or one with no barrier, in 6, where barriers averaged 1.0 eV. Six slower ones hadn't ended, and neither search can find a mechanism that wasn't among its routes.", "On our structures, mostly of non-metals, VASP's single points repeated 133 of r²SCAN+rVV10's barriers to 0.008 eV on average (1% of their mean size), and 159 reaction energies to 0.012 eV (1%). A finer k-mesh moved such values by under 0.01 eV on average (under 1%), and by 0.17 eV at most.", "Energies are electronic ones, extrapolated to no smearing, with no zero-point, thermal or entropy terms and no spin–orbit coupling. They hold for this slab and coverage, and the slab's size wasn't varied for this case."], "doubts": ["Some of these results are doubtful; see the notes after them."], "reacting_bonds": {"site_and_mechanism": "GeH₃ goes to a surface Si atom and H to the other", "bonds_to_form": ["Ge303–Si27", "H304–Si28"], "bonds_to_break": ["Ge303–H304"]}, "outcome": "One saddle was found on the path.", "values": [{"quantity": "barrier", "definition": "The energy of the saddle less that of the adsorbed complex. The path itself starts 0.08 eV above the latter, and no barrier between those two was calculated. In rev-vdW-DF2, another of the path's saddles or minima gives a larger value, which is the one given.", "eV": {"r²SCAN+rVV10": 0.13, "HSE06-D3(BJ)": 0.12, "rev-vdW-DF2": 0.04, "RPBE": 0.15}, "agreement": "The slab's 3 methods with dispersion span 0.09 eV, or 69% of r²SCAN+rVV10's value.", "zero_point_term_to_add_eV": {"r²SCAN+rVV10": -0.03}}, {"quantity": "saddle's energy from the gas", "definition": "The energy of the saddle less that of the reactants apart. It's negative where the saddle lies below the gas's level.", "eV": {"r²SCAN+rVV10": -0.09, "HSE06-D3(BJ)": -0.22, "rev-vdW-DF2": -0.29, "RPBE": 0.34}, "agreement": "The slab's 3 methods with dispersion agree on the sign, and span 0.20 eV. RPBE, without dispersion, has the opposite sign to r²SCAN+rVV10.", "zero_point_term_to_add_eV": {"r²SCAN+rVV10": -0.01}}, {"quantity": "reverse barrier", "definition": "The energy of the saddle less that of the path's end.", "eV": {"r²SCAN+rVV10": 2.34, "HSE06-D3(BJ)": 2.37, "rev-vdW-DF2": 2.12, "RPBE": 2.14}, "agreement": "The slab's 3 methods with dispersion span 0.25 eV, or 11% of r²SCAN+rVV10's value.", "zero_point_term_to_add_eV": {"r²SCAN+rVV10": -0.07}}, {"quantity": "largest rise", "definition": "Each method's own largest rise from one state to a later one, between the reactants and the products, among the states that it calculated. In r²SCAN+rVV10 it's from the adsorbed complex to the saddle.", "eV": {"r²SCAN+rVV10": 0.13, "HSE06-D3(BJ)": 0.12, "rev-vdW-DF2": 0.04, "RPBE": 0.34}, "agreement": "The slab's 3 methods with dispersion span 0.09 eV, or 69% of r²SCAN+rVV10's value.", "zero_point_term_to_add_eV": {"r²SCAN+rVV10": -0.03}}, {"quantity": "adsorption energy", "definition": "The energy of the adsorbed complex less that of the reactants apart. It's negative where the gas binds, before it reacts. Only places near the reacting sites were searched.", "eV": {"r²SCAN+rVV10": -0.22, "HSE06-D3(BJ)": -0.34, "rev-vdW-DF2": -0.21, "RPBE": 0.19}, "agreement": "The slab's 3 methods with dispersion agree on the sign, and span 0.13 eV, or 59% of r²SCAN+rVV10's value. RPBE, without dispersion, has the opposite sign to r²SCAN+rVV10.", "zero_point_term_to_add_eV": {"r²SCAN+rVV10": 0.02}}, {"quantity": "reaction energy", "definition": "The energy of the path's end less that of the reactants apart. It's negative where the step releases energy. The product is the minimum in which this path ends, and may not be the lowest.", "eV": {"r²SCAN+rVV10": -2.43, "HSE06-D3(BJ)": -2.59, "rev-vdW-DF2": -2.41, "RPBE": -1.8}, "agreement": "The slab's 3 methods with dispersion agree on the sign, and span 0.18 eV, or 7% of r²SCAN+rVV10's value. RPBE, without dispersion, has the same sign as r²SCAN+rVV10.", "zero_point_term_to_add_eV": {"r²SCAN+rVV10": 0.06}}], "rate_constants": {"about": "log₁₀ of rates in s⁻¹ over one saddle at one site, by harmonic transition-state theory. Each takes its method's energies, and r²SCAN+rVV10's quantum vibrations of the atoms that the zero-point terms cover, with those under 50 cm⁻¹ raised to that. The spread is that of the methods with dispersion. It isn't the whole error, since tunnelling, other paths, anharmonic motion and the other atoms' entropy are left out. None is given where a barrier is too low for the theory, or from a molecule that the method binds by under 3kT. They haven't been checked against measurements, and aren't rates of growth or etching.", "tables": [{"of": "From the gas over the saddle. It's for a free site and an ideal gas at 1 Torr, and holds while adsorbed molecules mostly desorb again. None is given where they would mostly fill the site.", "rates": [{"celsius": 400, "log10_per_second": {"r²SCAN+rVV10": 2.9, "HSE06-D3(BJ)": 3.9, "rev-vdW-DF2": 4.4, "RPBE": -0.3}, "spread_in_decades": 1.5}, {"celsius": 600, "log10_per_second": {"r²SCAN+rVV10": 2.9, "HSE06-D3(BJ)": 3.6, "rev-vdW-DF2": 4.0, "RPBE": 0.4}, "spread_in_decades": 1.1}, {"celsius": 800, "log10_per_second": {"r²SCAN+rVV10": 2.9, "HSE06-D3(BJ)": 3.5, "rev-vdW-DF2": 3.9, "RPBE": 0.9}, "spread_in_decades": 1.0}, {"celsius": 1000, "log10_per_second": {"r²SCAN+rVV10": 3.0, "HSE06-D3(BJ)": 3.5, "rev-vdW-DF2": 3.8, "RPBE": 1.3}, "spread_in_decades": 0.8}]}, {"of": "From the adsorbed complex over the saddle. The molecule can desorb instead, so this doesn't rank gases by how readily they react. In rev-vdW-DF2 another saddle or minimum gives a larger rise, so there the step is probably slower.", "rates": [{"celsius": 400, "log10_per_second": {"r²SCAN+rVV10": 10.2, "HSE06-D3(BJ)": 10.3, "rev-vdW-DF2": null, "RPBE": null}}, {"celsius": 600, "log10_per_second": {"r²SCAN+rVV10": null, "HSE06-D3(BJ)": 10.4, "rev-vdW-DF2": null, "RPBE": null}}, {"celsius": 800, "log10_per_second": {"r²SCAN+rVV10": null, "HSE06-D3(BJ)": 10.5, "rev-vdW-DF2": null, "RPBE": null}}]}, {"of": "Backwards from the path's end over the saddle.", "rates": [{"celsius": 400, "log10_per_second": {"r²SCAN+rVV10": -4.1, "HSE06-D3(BJ)": -4.4, "rev-vdW-DF2": -2.5, "RPBE": -2.7}, "spread_in_decades": 1.9}, {"celsius": 600, "log10_per_second": {"r²SCAN+rVV10": -0.2, "HSE06-D3(BJ)": -0.4, "rev-vdW-DF2": 1.0, "RPBE": 0.9}, "spread_in_decades": 1.4}, {"celsius": 800, "log10_per_second": {"r²SCAN+rVV10": 2.3, "HSE06-D3(BJ)": 2.1, "rev-vdW-DF2": 3.3, "RPBE": 3.2}, "spread_in_decades": 1.2}, {"celsius": 1000, "log10_per_second": {"r²SCAN+rVV10": 4.0, "HSE06-D3(BJ)": 3.8, "rev-vdW-DF2": 4.8, "RPBE": 4.7}, "spread_in_decades": 1.0}]}]}, "states": {"about": "All of these are r²SCAN+rVV10's, unless a key names another method. An atom's number is its place in the cell, and a bonded neighbour is any atom within about 1.3 times the sum of the covalent radii, which at a saddle can be a mere contact. Energies count from the surface before the step, with any arriving gas far away. An imaginary wavenumber is from DFT's curvature along a direction that the optimiser's model gave, so its size is a lower limit. Stiff vibrations are the harmonic ones above 1300 cm⁻¹, of the atoms around the reacting bonds alone. Bader's charges are left out where their basins were doubtful, and on a slab with covalent bonds between like atoms, where their signs can mislead. Löwdin's are on another scale, and are too positive by the electrons that their orbitals miss, as their mean shows. Atoms' moments are Hirshfeld's. A slab's gap and edges are those of the whole thin slab at its k-points, surface states and underside included, so they aren't the material's own. Those points omit Γ, so they can overstate even the slab's gap, and serve only to compare states. Where a molecule has no bound empty level, its LUMO is a state of its box. The dipole is the whole cell's, and is positive where its positive end is on top.", "in_order": [{"state": "the surface before the step", "is": "a minimum", "stiff_vibrations_per_cm": [2158, 2165], "bonded_neighbours_Å": {"Si27": "Si59 2.32, Si3 2.34, Si58 2.35", "Si28": "Si59 2.32, Si4 2.34, Si60 2.35"}, "loewdin_charges_e": {"Si27": 0.01, "Si28": 0.01, "mean of all atoms": 0.04}, "moments_muB": {"cell": -2.0, "Si27": -0.59, "Si28": -0.59}, "gap_eV": {"r²SCAN+rVV10": 1.11, "HSE06-D3(BJ)": 1.45}, "band_edges_from_the_vacuum_eV": {"r²SCAN+rVV10": {"highest_filled": -5.06, "lowest_empty": -3.95}, "HSE06-D3(BJ)": {"highest_filled": -5.25, "lowest_empty": -3.8}}, "dipole_e_Å": 0.43}, {"state": "the arriving gas", "is": "a molecule of GeH₄", "lengths_Å": {"Ge303–H304": 1.52}, "stiff_vibrations_per_cm": [2165, 2175, 2176, 2176], "bonded_neighbours_Å": {"Ge303": "H304 1.52, H307 1.52, H306 1.52, H305 1.52", "H304": "Ge303 1.52"}, "loewdin_charges_e": {"Ge303": 0.39, "H304": -0.04, "mean of all atoms": 0.04}, "homo_lumo_gap_eV": {"r²SCAN+rVV10": 8.5, "HSE06-D3(BJ)": 8.66}}, {"state": "the adsorbed complex", "is": "a minimum off the path, the lowest that was found with the gas whole, which may lie at another site", "energy_eV": -0.22, "lengths_Å": {"Ge303–H304": 1.52, "Ge303–Si28": 3.88, "H306–Si27": 3.22}, "stiff_vibrations_per_cm": [2143, 2151, 2157, 2159, 2165, 2166], "bonded_neighbours_Å": {"Si27": "Si59 2.33, Si3 2.34, Si58 2.35", "Si28": "Si59 2.32, Si4 2.34, Si60 2.35", "Ge303": "H304 1.52, H307 1.52, H306 1.52, H305 1.52", "H304": "Ge303 1.52", "H306": "Ge303 1.52"}, "loewdin_charges_e": {"Si27": 0.01, "Si28": 0.01, "Ge303": 0.36, "H304": -0.04, "H306": -0.06, "mean of all atoms": 0.04}, "moments_muB": {"cell": -2.0, "Si27": -0.57, "Si28": -0.56}, "gap_eV": {"r²SCAN+rVV10": 1.09, "HSE06-D3(BJ)": 1.43}, "dipole_e_Å": 0.45}, {"state": "the path's start", "is": "a minimum", "energy_eV": -0.13, "lengths_Å": {"Ge303–Si27": 3.79, "H304–Si28": 1.76, "Ge303–H304": 1.64}, "stiff_vibrations_per_cm": [1605, 2127, 2152, 2157, 2196, 2220], "bonded_neighbours_Å": {"Si27": "Si59 2.34, Si3 2.38, Si58 2.39", "Si28": "H304 1.76, Si59 2.32, Si4 2.34, Si60 2.36", "Ge303": "H307 1.51, H306 1.51, H305 1.52, H304 1.64", "H304": "Ge303 1.64, Si28 1.76"}, "loewdin_charges_e": {"Si27": -0.26, "Si28": 0.22, "Ge303": 0.5, "H304": -0.07, "mean of all atoms": 0.04}, "gap_eV": {"r²SCAN+rVV10": 0.85, "HSE06-D3(BJ)": 1.25}, "dipole_e_Å": 0.69}, {"state": "the saddle", "is": "a saddle", "energy_eV": -0.09, "lengths_Å": {"Ge303–Si27": 3.36, "H304–Si28": 1.7, "Ge303–H304": 1.73}, "angles_deg": {"H304–Ge303–Si27": 69, "Ge303–H304–Si28": 147}, "imaginary_wavenumber_per_cm": 62, "stiff_vibrations_per_cm": [1381, 2113, 2134, 2148, 2154, 2190], "bonded_neighbours_Å": {"Si27": "Si59 2.32, Si3 2.36, Si58 2.40", "Si28": "H304 1.70, Si59 2.31, Si4 2.35, Si60 2.37", "Ge303": "H307 1.51, H306 1.52, H305 1.53, H304 1.73", "H304": "Si28 1.70, Ge303 1.73"}, "loewdin_charges_e": {"Si27": -0.19, "Si28": 0.18, "Ge303": 0.43, "H304": -0.07, "mean of all atoms": 0.04}, "gap_eV": {"r²SCAN+rVV10": 0.97, "HSE06-D3(BJ)": 1.31}, "dipole_e_Å": 0.57}, {"state": "the path's end", "is": "a minimum", "energy_eV": -2.43, "lengths_Å": {"Ge303–Si27": 2.39, "H304–Si28": 1.5, "Ge303–H304": 3.63}, "stiff_vibrations_per_cm": [2108, 2125, 2139, 2145, 2158, 2165], "bonded_neighbours_Å": {"Si27": "Si59 2.35, Si3 2.35, Si58 2.37, Ge303 2.39", "Si28": "H304 1.50, Si59 2.34, Si4 2.36, Si60 2.37", "Ge303": "H305 1.52, H307 1.53, H306 1.53, Si27 2.39", "H304": "Si28 1.50"}, "loewdin_charges_e": {"Si27": 0.02, "Si28": 0.13, "Ge303": 0.24, "H304": -0.05, "mean of all atoms": 0.04}, "gap_eV": {"r²SCAN+rVV10": 1.98, "HSE06-D3(BJ)": 2.43}, "dipole_e_Å": 0.42}]}, "structures": {"about": "Positions in Å of the reacting groups and the atoms that hold them, with the vacuum along +z. The slab is periodic in its plane, so two bonded atoms may be printed a cell apart. The minima and saddles are r²SCAN+rVV10's.", "the path's start": "Si3 8.34 15.31 14.93; Si4 10.75 15.45 14.97; Si27 7.77 13.20 13.97; Si28 11.39 13.69 13.56; Si58 5.86 13.48 12.56; Si59 9.44 13.40 12.34; Si60 13.49 13.44 12.49; Ge303 10.63 11.87 16.08; H304 11.07 12.26 14.55; H305 12.00 11.54 16.66; H306 10.01 13.10 16.70; H307 9.71 10.68 15.94", "the saddle": "Si3 8.37 15.34 14.94; Si4 10.78 15.44 14.96; Si27 7.84 13.28 13.90; Si28 11.39 13.64 13.59; Si58 5.86 13.45 12.57; Si59 9.49 13.42 12.29; Si60 13.48 13.44 12.50; Ge303 10.05 11.88 16.02; H304 10.81 12.36 14.54; H305 11.42 11.54 16.61; H306 9.47 13.06 16.79; H307 9.19 10.64 15.94", "the path's end": "Si3 8.40 15.48 14.96; Si4 10.81 15.42 15.00; Si27 7.77 13.54 13.81; Si28 11.47 13.50 13.79; Si58 5.78 13.47 12.52; Si59 9.61 13.38 12.36; Si60 13.45 13.49 12.50; Ge303 7.99 12.03 15.66; H304 11.48 12.29 14.67; H305 9.13 11.04 15.45; H306 8.34 12.88 16.87; H307 6.70 11.28 15.97"}, "notes_on_the_results": {"doubts": ["The total spin changes between the reactants apart and the path's start. The crossing between the spin states wasn't calculated, and may lie higher or slow the step."]}, "run_times": ["relaxations with the learned potential PET-MAD and D3(BJ) (302 atoms): 51 s on 8 vCPUs (AMD EPYC).", "r²SCAN+rVV10 relaxation in our DFT code, with the learned potential PET-MAD choosing the steps, 2 runs (302 atoms): 612 to 679 s each on 16 vCPUs (AMD EPYC).", "a run of our DFT code that needed more memory, 5 runs (302 atoms): 257 to 816 s each on 16 vCPUs (AMD EPYC, Intel Xeon).", "r²SCAN+rVV10 single point in our DFT code, with a search for lower electronic states, 9 runs (302 to 307 atoms): 277 to 676 s each on 32 vCPUs (AMD EPYC, Intel Xeon).", "r²SCAN+rVV10 single point in our DFT code, with a search for lower electronic states (302 atoms): 1,069 s on 16 vCPUs (AMD EPYC).", "search for the step's paths with the learned potential PET-MAD and D3(BJ) (307 atoms): 4,103 s on 16 vCPUs (Intel Xeon).", "r²SCAN+rVV10 relaxation in our DFT code, with the learned potential PET-MAD choosing the steps, 5 runs (302 to 307 atoms): 449 to 1,644 s each on 32 vCPUs (AMD EPYC, Intel Xeon).", "r²SCAN+rVV10 relaxation of a molecule in our DFT code, with the learned potential PET-MAD choosing the steps (5 atoms): 18 s on 8 vCPUs (AMD EPYC).", "r²SCAN+rVV10 single point of a molecule in our DFT code, with a search for lower electronic states (5 atoms): 19 s on 8 vCPUs (AMD EPYC).", "r²SCAN+rVV10 search for saddles and their ends in our DFT code, with the learned potential PET-MAD choosing the steps (307 atoms): 4,931 s on 32 vCPUs (AMD EPYC).", "rev-vdW-DF2 single point of a molecule in our DFT code, with a search for lower electronic states (5 atoms): 11 s on 8 vCPUs (AMD EPYC).", "RPBE single point of a molecule in our DFT code, with a search for lower electronic states (5 atoms): 6 s on 8 vCPUs (AMD EPYC).", "HSE06-D3(BJ) single point of a molecule in our DFT code, with a search for lower electronic states (5 atoms): 16 s on 8 vCPUs (AMD EPYC).", "rev-vdW-DF2 single point in our DFT code, with a search for lower electronic states (302 atoms): 524 s on 32 vCPUs (AMD EPYC).", "RPBE single point in our DFT code, with a search for lower electronic states (302 atoms): 738 s on 16 vCPUs (AMD EPYC).", "HSE06-D3(BJ) single point in our DFT code, with a search for lower electronic states (302 atoms): 44 s on one H200.", "rev-vdW-DF2 single points on 4 structures in our DFT code, with a search for lower electronic states (307 atoms): 731 s on 32 vCPUs (AMD EPYC).", "RPBE single points on 4 structures in our DFT code, with a search for lower electronic states (307 atoms): 1,276 s on 32 vCPUs (AMD EPYC).", "HSE06-D3(BJ) single points on 4 structures in our DFT code, with a search for lower electronic states (307 atoms): 209 s on one H100.", "r²SCAN+rVV10 force constants by finite differences in our DFT code, 2 runs (302 to 307 atoms): 2,759 to 4,177 s each on 32 vCPUs (AMD EPYC).", "r²SCAN+rVV10 force constants by finite differences in our DFT code, 3 runs (307 atoms): 3,699 to 5,036 s each on 16 vCPUs (AMD EPYC, Intel Xeon).", "r²SCAN+rVV10 force constants by finite differences in our DFT code (5 atoms): 53 s on 8 vCPUs (AMD EPYC)."]}